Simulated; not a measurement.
{"formula": "CdSnAsP", "space_group": "R3m", "property": "surface energy and work function", "of": {"face": "(0 1 -1 2)", "terminations": ["half a plane of Cd, with AsP at 2.51 Å beneath it as cut", "half a plane of Cd, with Sn at 0.15 Å beneath it as cut"]}, "method": {"name": "r²SCAN+rVV10 on a slab", "program": "dft", "known_error": "In our r²SCAN tests, work functions were 0.2 eV too low on average and up to 0.7 (37 faces of 16 crystals), and five elements' mean surface energies within 21% of measurement; compounds' are untested."}, "notes": ["The surface stress is rough: in our test on one face of a metal, it went from 0.8 to 1.9 N/m with the mesh and the thickness.", "The cut leaves half of one plane on each side, and a face that ends in a whole plane can have very different values.", "The cut breaks 4.8 Cd–P (2.51 Å), 3.2 Sn–As (2.69 Å) and 1.6 Cd–As (2.76 Å) bonds per nm², for the two new faces together.", "The slab's two sides differ, so its energy and stress are their means, and any pair of numbers is in the order of the terminations.", "The slab is bare and stoichiometric. A learned potential (PET-OMat) chose its cut and starting positions, from which r²SCAN+rVV10 relaxed it, with its middle held. A reconstruction may have been missed, and no other thickness was tried.", "The values leave out spin–orbit coupling."], "caution": "Some of these results are doubtful; see the notes after them.", "structure": {"cell": {"a": 4.238, "c": 20.658}, "sites": [["Cd", "3a", 0, 0, 0], ["Sn", "3a", 0, 0, 0.4784], ["As", "3a", 0, 0, 0.8662], ["P", "3a", 0, 0, 0.3597]], "relaxed_in": "r²SCAN+rVV10", "starting_structure": "a calculated one from the Alexandria database", "slab": {"atoms": 40, "thickness_A": 17.3, "surface_cell": {"a": 7.31, "b": 8.48, "gamma": 90.0}}}, "values": {"mean_surface_energy_J_per_m2": 0.82, "work_function_eV": [5.01, 4.11], "mean_tensile_surface_stress_averaged_over_directions_N_per_m": 1.1, "outer_atoms_move_out_from_slab_middle_A": [{"Cd": -1.19}, {"Cd": -0.75}]}, "ground_state": {"method": "r²SCAN+rVV10", "program": "dft", "energy_above_hull_meV_per_atom": 48, "magnetic_order": "none"}, "notes_on_the_results": {"notes": ["Relaxing forms new Cd–P bonds of 2.60 Å in place of severed ones.", "It moves Cd atoms by up to 2.5 Å, so the values are of a face that has rearranged, and may no longer end as it was cut.", "Another cut of this face gives 0.83 J/m², as the mean of its two sides.", "The remaining notes are on the crystal's structure and ground state.", "Another structure of this formula, one from OQMD in space group Cc, lies 46 meV per atom below the crystal.", "The ground state's bands, in r²SCAN+rVV10, touch or overlap only slightly, and that functional can close a real gap."]}, "run_times": {"this_property": ["The learned potential PET-OMat, first guess at the structure, which DFT may not use (4 atoms): 9 s on 4 vCPUs (AMD EPYC).", "The learned potential PET-OMat, screening and relaxations of candidate slabs, 3 runs (at most 112 atoms): from 47 s (1 face) to 3.1 min (12 faces) on 16 vCPUs, summing to 5.0 min.", "r²SCAN+rVV10 relaxation in a fixed cell, 6 runs (cell with vacuum): from 10 s (8 atoms, 81 k-points, 5 steps) to 3.4 min (40 atoms, 25 k-points, 10 steps) on 16 vCPUs, summing to 10 min.", "r²SCAN+rVV10 single point, 3 runs: from 19 s (8 atoms, 169 k-points, cell with vacuum) to 89 s (4 atoms, 1,976 k-points) on 4 vCPUs (AMD EPYC), summing to 2.6 min.", "r²SCAN+rVV10 single point, 8 runs: from 35 s (8 atoms, 936 k-points) to 2.6 min (40 atoms, 56 k-points, cell with vacuum) on 16 vCPUs (AMD EPYC), summing to 11 min.", "Together these used 7.0 vCPU-hours.", "These runs were for 6 cuts of its faces together."]}}